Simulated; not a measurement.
{"formula": "RbSrSiO3(OH)", "space_group": "P2_1", "property": "orbital make-up of the electronic states", "method": {"name": "r²SCAN, with Löwdin's projections of the states", "program": "our DFT code", "known_error": "In our tests on 61 crystals, our DFT code and VASP agreed within 0.05 eV on a centre and 1 point on a share nine times in ten, but another choice of orbitals often changes a share by 10 to 60% of itself, and typically moves a centre by 0.1 eV, or by 0.3 for an early metal's d and 0.7 for a metal's p."}, "notes": ["Our DFT code projects the states on free atoms' orbitals, made orthogonal by Löwdin's method, and our own script averages over energy, so counts and shares are approximate.", "A shell's centre is the mean energy of the middle 80% of its filled states, over all its element's atoms, and its marks are the means around their 10% and 90% points. Its count includes its share of the bonds, so a formally empty shell has one too.", "What a shell has below the lowest energy that is counted, as in the 2s bands of N, O and F, is left out, so its count can be short.", "Energies are from the valence-band top, and states are counted down to −12 eV, or −17 for Rb 4p. A shell may have gaps between its marks, so its centre is a mean and needn't be a level. Weight in a distant band can pull a mark far out, and the centre too.", "The shares of the highest filled and the lowest empty state are means over any states that are degenerate with them. Those within 0.3 eV can differ, since a flatter band nearby can outweigh that state.", "The empty d shell of Sr is projected on for the shares, and not for the counts.", "The d shell of Sr is wide enough to take in part of the neighbours' states, so its weight in the filled states can be too high.", "These states are calculated without spin–orbit coupling, which would split Rb 4p.", "The remaining notes are on the crystal's structure and ground state.", "The gap in r²SCAN is typically 20 to 30% too narrow, by our tests."], "caution": "Some of these results are doubtful; see the notes after them.", "structure": {"cell": {"a": 5.785, "b": 7.822, "c": 5.822, "beta": 118.87}, "sites": [["Rb", "2a", 0.1416, 0, 0.2829], ["Sr", "2a", 0.4886, 0.2559, 0.9931], ["H", "2a", 0.0081, 0.2758, 0.4576], ["Si", "2a", 0.1865, 0.5154, 0.3746], ["O", "2a", 0.0095, 0.8374, 0.7016], ["O", "2a", 0.0264, 0.1709, 0.7141], ["O", "2a", 0.3515, 0.508, 0.2155], ["O", "2a", 0.373, 0.5105, 0.6912]], "relaxed_in": "r²SCAN", "starting_structure": "a calculated one from the Materials Project"}, "values": {"filled_shells": {"Rb 4p": {"electrons_per_atom": 5.9, "centre_eV": -8.9, "lower_mark_eV": -9.1, "upper_mark_eV": -8.3}, "H 1s": {"electrons_per_atom": 0.4, "centre_eV": -6.67, "lower_mark_eV": -7.8, "upper_mark_eV": -3.9}, "Si 3p": {"electrons_per_atom": 0.9, "centre_eV": -3.41, "lower_mark_eV": -6.6, "upper_mark_eV": -1.5}, "O 2p": {"electrons_per_atom": 5.2, "centre_eV": -2.02, "lower_mark_eV": -5.3, "upper_mark_eV": -0.4}}, "shares_within_0.3_eV_of_the_valence_band_top_percent": {"O 2p": 96, "Sr 4d": 2, "the rest": 2}, "shares_within_0.3_eV_of_the_conduction_band_bottom_percent": {"Sr 4d": 12, "O 2p": 3, "H 1s": 1, "the rest": 83}, "shares_of_the_highest_filled_state_percent": {"O 2p": 98, "the rest": 2}, "shares_of_the_lowest_empty_state_percent": {"Sr 4d": 11, "H 1s": 1, "O 2p": 1, "the rest": 86}}, "ground_state": {"method": "r²SCAN", "program": "our DFT code", "energy_above_hull_meV_per_atom": 24, "magnetic_order": "none"}, "notes_on_the_results": {"notes": ["The highest energy at which Rb 4p holds most of the states is −8.63 eV, and the next band begins 1.25 eV above that.", "The rest of the states lies in shells that aren't named, such as most elements' outer s, or in no orbital, as between the atoms. At the conduction-band bottom it is so large that the named shells are a poor description. Most metals' empty p shells aren't projected on, so their neighbours' counts and shares take in part of that weight."]}, "run_times": {"this_property": ["Our DFT code, r²SCAN single point with density of states, 2 runs (16 atoms, 100 k-points, 847-point k-mesh for the density of states): 71 to 86 s each on 16 vCPUs (Intel Xeon).", "Of these, the runs added for the analysis of the shells (methods run: r²SCAN) used 19 vCPU-minutes.", "Of these, the runs added for the analysis of the band edges (methods run: r²SCAN) used 23 vCPU-minutes.", "A calculation may also rest on runs that weren't added for it."]}}